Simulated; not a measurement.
{"formula": "Pb2ZrTiO6", "space_group": "Cm", "property": "Bader charges", "method": {"name": "r²SCAN, with Bader's analysis of the density", "program": "our DFT code", "known_error": "In our tests on over 100 crystals, our DFT code's and VASP's mean charges of an element differed by 0.01 e in the median, and by about 0.3 e at most, in perchlorates, where our DFT code's match a calculation with all the electrons."}, "notes": ["Sites are numbered by element in the order of the structure's list, and are given only where an element's atoms differ by 0.05 e or more.", "A Bader charge is not an oxidation state: in a salt it's usually smaller, and in an alloy it also counts how the atoms share the space.", "Our own script averages the atoms' charges, and gives any maximum of the density on a bond between two like atoms of a non-metal or metalloid to those atoms.", "The values leave out spin–orbit coupling.", "The remaining notes are on the crystal's structure and ground state.", "In a wide-gap oxide of Ti, V, Nb, Ta, Mo or W, the gap in r²SCAN is typically 0 to 15% below the measured edge of absorption, by our tests.", "With spin–orbit coupling a gap in r²SCAN is usually too narrow, so it needn't be nearer the real one than the gap without."], "caution": "The crystal's structure or ground state is in some doubt; see the notes after the results.", "values": {"mean_charges_e": {"Pb": 1.4, "Zr": 2.66, "Ti": 2.29, "O": -1.29}, "charges_of_unlike_sites_e": {"O1": -1.31, "O2": -1.29, "O3": -1.23, "O4": -1.35}, "mean_basin_volumes_Å3": {"Pb": 20.6, "Zr": 10.0, "Ti": 7.3, "O": 13.3}}, "structure": {"cell": {"a": 5.962, "b": 5.804, "c": 7.983, "beta": 90.44}, "sites": [["Pb", "2a", 0, 0, 0], ["Pb", "2a", 0.001, 0, 0.5207], ["Zr", "2a", 0.4454, 0, 0.2727], ["Ti", "2a", 0.4693, 0, 0.7731], ["O", "2a", 0.3984, 0, 0.0136], ["O", "2a", 0.4001, 0, 0.5399], ["O", "4b", 0.1559, 0.2506, 0.7797], ["O", "4b", 0.1641, 0.2363, 0.2844]], "relaxed_in": "r²SCAN", "starting_structure": "a calculated one from the Materials Project"}, "ground_state": {"method": "r²SCAN", "program": "our DFT code", "energy_above_hull_meV_per_atom": 29, "magnetic_order": "none"}, "notes_on_the_results": {"notes": ["The remaining notes are on the crystal's structure and ground state.", "The crystal's relaxation began in space group P1 with 10 atoms in the primitive cell, and ended within 0.03 Å of the higher symmetry of space group Cm.", "Another structure of this formula, one from the Materials Project in space group P4mm, lies 8 meV per atom below the crystal."]}, "run_times": {"this_property": ["Our DFT code, r²SCAN single point with Bader charges (10 atoms, 288 k-points): 15 s on 16 vCPUs (AMD EPYC)."]}}